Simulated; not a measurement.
{"formula": "Sc3CoGa3", "space_group": "C2/m", "property": "orbital make-up of the electronic states", "method": {"name": "r²SCAN, with Löwdin's projections of the states", "program": "our DFT code", "known_error": "In our tests on 61 crystals, our DFT code and VASP agreed within 0.05 eV on a centre and 1 point on a share nine times in ten, but another choice of orbitals often changes a share by 10 to 60% of itself, and typically moves a centre by 0.1 eV, or by 0.3 for an early metal's d and 0.7 for a metal's p."}, "notes": ["Our DFT code projects the states on free atoms' orbitals, made orthogonal by Löwdin's method, and our own script averages over energy, so counts and shares are approximate.", "A shell's centre is the mean energy of the middle 80% of its filled states, over all its element's atoms, and its marks are the means around their 10% and 90% points. Its count includes its share of the bonds, so a formally empty shell has one too.", "Energies are from the Fermi level, and states are counted down to −12 eV, or −17 for Sc 3d, Ga 4s and Ga 4p. A shell may have gaps between its marks, so its centre is a mean and needn't be a level. Weight in a distant band can pull a mark far out, and the centre too.", "Densities of states are of both spins, and are converged to about 5%, except beside narrow peaks and in dips. Those at the Fermi level are averaged over about 0.1 eV, so beside a steep edge they take in its tail.", "The rest of the states lies in shells that aren't named, such as most elements' outer s, or in no orbital, as between the atoms. Most metals' empty p shells aren't projected on, so their neighbours' counts and shares take in part of that weight.", "The d shell of Sc is wide enough to take in part of the neighbours' states, so its weight in the filled states and at the Fermi level can be too high.", "The remaining notes are on the crystal's structure and ground state.", "r²SCAN puts the magnetic metals Cr, Fe and Co too low in energy beside many of their compounds, so one that has been made can seem unstable, most of all where that element is among its competing phases.", "r²SCAN can give a metal moments that are too large, or that the real one lacks, and can choose the wrong order."], "caution": "The crystal's structure or ground state is in some doubt; see the notes after the results.", "structure": {"cell": {"a": 10.08, "b": 4.053, "c": 13.324, "beta": 110.1}, "sites": [["Sc", "4i", 0.0374, 0, 0.3856], ["Sc", "4i", 0.1007, 0, 0.9218], ["Sc", "4i", 0.2412, 0, 0.2318], ["Co", "4i", 0.2586, 0, 0.5937], ["Ga", "4i", 0.3631, 0, 0.4538], ["Ga", "4i", 0.3844, 0, 0.9233], ["Ga", "4i", 0.4646, 0, 0.7623]], "relaxed_in": "r²SCAN", "starting_structure": "a calculated one from the Alexandria database"}, "values": {"filled_shells": {"Sc 3d": {"electrons_per_atom": 1.7, "centre_eV": -1.54, "lower_mark_eV": -5.2, "upper_mark_eV": -0.3}, "Co 3d": {"electrons_per_atom": 7.8, "centre_eV": -1.87, "lower_mark_eV": -3.2, "upper_mark_eV": -0.6}, "Ga 4s": {"electrons_per_atom": 1.2, "centre_eV": -6.55, "lower_mark_eV": -8.6, "upper_mark_eV": -2.9}, "Ga 4p": {"electrons_per_atom": 2.7, "centre_eV": -2.28, "lower_mark_eV": -5.8, "upper_mark_eV": -0.6}}, "states_at_the_fermi_level_per_eV_per_atom": 0.5, "mean_states_per_eV_per_atom_in_ranges_from_the_fermi_level": {"−1.5 to 0 eV": 0.91, "−0.3 to 0 eV": 0.56, "0 to 0.3 eV": 0.71, "0 to 1.5 eV": 0.7}, "shares_at_the_fermi_level_percent": {"Sc 3d": 55, "Co 3d": 21, "Ga 4p": 19, "Ga 4s": 1, "the rest": 5}, "states_at_the_fermi_level_per_eV_per_atom_of_its_element": {"Sc 3d": 0.64, "Co 3d": 0.72, "Ga 4s": 0.011, "Ga 4p": 0.22}}, "ground_state": {"method": "r²SCAN", "program": "our DFT code", "energy_above_hull_meV_per_atom": 28, "magnetic_order": "antiferromagnetic"}, "notes_on_the_results": {"notes": ["Within 1.5 eV of the Fermi level the density of states, per eV and atom and averaged over about 0.1 eV, is highest (1.26) at −1.00 eV. It stays above half of that from −2.78 to −0.23 eV, which reaches beyond those 1.5 eV. Within 1.5 eV of the Fermi level it is lowest (0.49) at −0.05 eV.", "The remaining notes are on the crystal's structure and ground state.", "In its magnetic order, a distortion shifts atoms by up to 0.02 Å, which is averaged out in the structure that is given."]}, "run_times": {"this_property": ["Our DFT code, r²SCAN single point with density of states (28 atoms, 105 k-points, 702-point k-mesh for the density of states, spin-polarised): 6.3 min on 16 vCPUs (AMD EPYC)."]}}